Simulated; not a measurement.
{"property": "XPS core-level shifts at a defect", "host": "zinc-blende GaSb", "formula": "GaSb", "space_group": "F-43m", "defect": "Be on a site of Ga next to an interstitial H", "symbol": "Be_Ga–H_i(0)", "charge": 0, "series": ["Core-level shifts of Be in zinc-blende GaSb", "Core-level shifts of the host's atoms around a guest on a site of Ga next to an interstitial H in zinc-blende GaSb"], "method": "Every value is calculated by DFT, and not measured, in the plane-wave PAW program VASP 6.6.1. The cell has 216 sites, on a lattice from r²SCAN in our DFT code, with one mean-value k-point, a cutoff of 410 eV, a finer grid for the density than usual and the PAW files Be_GW, Ga_GW, H and Sb_d_GW. The start is the lowest state of this charge in an earlier search of many sites, shapes and spins, in r²SCAN and HSE06. Its relaxation is in the meta-GGA r²SCAN, as a closed shell. That state's bonds, charges and core levels are used to choose at most three atoms, within 5.5 Å of the defect. On that structure, r²SCAN, the screened hybrid HSE06 and the GGA PBEsol give each one's binding energy as the difference of two total energies (ΔSCF), without and with a whole core hole. Its electron leaves the cell, the valence electrons relax, and the atoms and the other core electrons are held. The hole has no spin, and there is no spin–orbit coupling. Such an energy holds a constant of the PAW file, so only its shift is given, from a reference in the same supercell. Our own code aligns each cell with the perfect one by its far atoms' core levels, and takes out the potential of a charged defect's images, as Kumagai and Oba's point charges (Phys. Rev. B 89, 195205) in the crystal's calculated static permittivity. Bader charges are from critic2, with the smooth valence density summed in the whole density's basins, so they can differ from all-electron ones. The warm-ups start from neutral atoms' density, which in a charged cell draws a harmless warning from VASP's mixer (BRMIX).", "definitions": "A positive shift is to a higher binding energy. It's that between two peaks of one sample, with one Fermi level, in the limit of few defects. A defect that moves the Fermi level also moves all the peaks together, which isn't counted. A charged defect's own potential is counted, with no screening by free carriers or by a nearby defect of the other sign. The initial-state part is from the Kohn–Sham core level in the ground state, and the screening part is the rest, which is negative where the electrons screen the hole better than at the reference. The final state is the one that an SCF with a closed shell reached, and there are no satellites, widths or intensities. Few atoms lie beside a dilute defect, so a shift doesn't show that its peak could be seen. A small v is a vacancy.", "lab_check": "This method missed its lab check, whose mark was a mean miss of 25%. On 36 shifts of a host's atom with one or two known bonds changed, r²SCAN's mean miss was 0.63 eV, or 56% of the measured shifts' mean size (59% in HSE06 and 52% in PBEsol). Of the 34 that were measured at 0.3 eV or more, it gave 33 the right sign and 1 almost no shift, but it gave the smaller shift of Si–H in silicon the wrong sign. All are lines of O, C, Si, Ge or As, so no metal's line was checked, and none was measured at a lone defect in a bulk crystal. They are of the same bond at a surface, at an interface or in a film, where its strain, screening and charge differ. Our shift was too large in 13 of the 14 where our defect was charged (mostly O–H), and too small in 15 of the 22 where it was neutral. On 6 shifts between two forms of a guest, mostly in heavily doped or implanted samples, r²SCAN's mean miss was 2.55 eV (89%), with every sign right. Most of that miss is from two shifts in SiO₂ between forms of opposite charge, which it made about 2.5 times too large.", "known_error": "In our tests in r²SCAN, a cell about twice as large moved 35 shifts at 16 charged defects by a mean 0.02 eV (1.5% of their mean size) and at most 0.08, and 12 shifts at 6 neutral ones by a mean 0.04 eV (6%) and at most 0.15, at a deep defect in silicon. A cutoff of 600 eV with harder PAW files for the light elements moved 20 shifts by a mean 0.01 eV (0.7%). Like atoms' core levels in the perfect cells differ by up to 0.04 eV, and mostly by under 0.01, so a shift of under 0.1 eV means little. Searching 61 defects again, with three times the random moves, found a lower state at 7 of their 183 stable charges (4%).", "notes": ["H has no core level.", "With one k-point, atoms that should be alike beside a deep defect in silicon can differ in their places and shifts, and the most shifted of them is the one given. This host's narrow gap probably gives it the same error.", "For Be 1s, r²SCAN's initial-state shifts are rough, and so are its screening parts. The whole shifts aren't affected."], "lines": [{"line": "Be 1s", "atom": "Be1", "which": "the defect's own Be", "neighbours_in_r²SCAN": "1 H at 1.59 Å and 3 Sb at 2.44 Å", "Bader_charge_in_r²SCAN_e": 1.46, "against": "the line of Be_Ga(-1) in the same crystal", "shift_eV": {"r²SCAN": 0.47, "HSE06": 0.51, "PBEsol": 0.41}, "agreement_between_methods": "The three methods agree on the sign. They span 0.10 eV, or 22% of their mean size.", "alignment_and_images_included_in_r²SCAN_eV": 0.14, "reference_sites_in_r²SCAN": [{"neighbours": "4 Sb at 2.48 to 2.49 Å", "Bader_charge_e": 1.43}]}, {"line": "Sb 3d", "atom": "Sb3", "which": "a Sb that is bonded to H, and is on or near a site of its own, 1.8 Å from the nearest part of the defect", "neighbours_in_r²SCAN": "1 H at 1.76 Å, 3 Ga at 2.67 Å and 1 Be at 3.35 Å", "Bader_charge_in_r²SCAN_e": 0.09, "against": "the line of Sb in the perfect crystal", "shift_eV": {"r²SCAN": 0.65, "HSE06": 0.7, "PBEsol": 0.57}, "agreement_between_methods": "The three methods agree on the sign. They span 0.13 eV, or 20% of their mean size.", "parts_in_r²SCAN_eV": {"initial_state": 0.6, "screening": 0.05}, "alignment_and_images_included_in_r²SCAN_eV": -0.01, "reference_sites_in_r²SCAN": [{"neighbours": "4 Ga at 2.65 to 2.66 Å", "Bader_charge_e": -0.31}]}, {"line": "Sb 3d", "atom": "Sb4", "which": "of the Sb at and around the defect, the one with the largest negative initial-state shift, which is on or near a site of its own, 2.4 Å from the nearest part of the defect", "neighbours_in_r²SCAN": "1 Be at 2.44 Å and 3 Ga at 2.65 Å", "Bader_charge_in_r²SCAN_e": -0.65, "against": "the line of Sb in the perfect crystal", "shift_eV": {"r²SCAN": -0.14, "HSE06": -0.14, "PBEsol": -0.13}, "agreement_between_methods": "The three methods agree on the sign. They span 0.01 eV, or 7% of their mean size.", "parts_in_r²SCAN_eV": {"initial_state": -0.19, "screening": 0.05}, "alignment_and_images_included_in_r²SCAN_eV": -0.01, "reference_sites_in_r²SCAN": [{"neighbours": "4 Ga at 2.65 to 2.66 Å", "Bader_charge_e": -0.31}]}], "structure_in_r²SCAN": {"shape": "One Be lies 0.35 Å from a 4-fold site of Ga, with 1 H at 1.59 Å and 3 Sb at 2.44 Å. One H lies between the sites, with 1 Be at 1.59 Å and 1 Sb at 1.76 Å. Those two atoms are 1.59 Å apart.", "largest_force_eV_per_Å": 0.04, "triplet_above_the_closed_shell_at_this_structure_and_k_point_eV": 0.87, "nearest_and_most_shifted_atoms": {"columns": "atom, x, y and z (Å from the defect's middle), Bader charge (e), and initial-state shift (eV; Be 1s, Ga 2p and Sb 3d) from its own site in the perfect crystal, or for one of the defect's own atoms from its reference. The initial-state shifts of Ga are rough here, with the d shell frozen, which has moved them by up to 0.6 eV, or more than their size", "rows": ["Be1 -0.441 -0.501 -0.436 +1.46 +0.39", "H2 0.441 0.501 0.436 -0.51 –", "Sb3 1.488 1.441 1.491 +0.09 +0.60", "Sb4 -1.720 -1.766 1.205 -0.65 -0.19", "Sb5 1.201 -1.766 -1.716 -0.65 -0.19", "Sb6 -1.719 1.144 -1.715 -0.64 -0.19", "Ga7 2.894 2.847 -0.294 +0.30 +0.08", "Ga8 -0.298 2.846 2.896 +0.30 +0.08", "Ga9 2.885 -0.361 2.888 +0.30 +0.10", "Ga10 -3.294 -3.345 -0.225 +0.31 -0.06", "Ga11 -0.229 -3.345 -3.290 +0.31 -0.06", "Ga12 -3.297 -0.283 -3.293 +0.31 -0.06", "Ga13 -0.272 -3.337 2.778 +0.32 -0.01", "Ga14 2.775 -3.337 -0.269 +0.32 -0.01", "Ga15 -3.284 -0.317 2.779 +0.32 -0.01", "Ga16 2.775 -0.317 -3.279 +0.32 -0.01"]}, "references": {"Be_Ga(-1)": "One Be lies on a 4-fold site of Ga, with 4 Sb at 2.48 to 2.49 Å."}, "primitive_cell_Å": ["3.0663 -3.0663 0.0000", "-3.0662 0.0000 -3.0659", "3.0663 3.0663 0.0000"], "supercell_matrix": [[3, 6, 3], [3, 0, 3], [3, 0, -3]], "nearest_image_Å": 18.4}, "run_times": ["r²SCAN relaxation in VASP, with core levels and a triplet's single point, 2 runs (216 to 217 atoms): 4,569 to 5,465 s each on 16 vCPUs (AMD EPYC, Intel Xeon).", "r²SCAN relaxation of the perfect cell in VASP, with core levels (216 atoms): 5,455 s on 16 vCPUs (Intel Xeon).", "r²SCAN single point in VASP, and its Bader charges in critic2, 3 runs (216 to 217 atoms): 3,370 to 4,642 s each on 16 vCPUs (AMD EPYC, Intel Xeon).", "r²SCAN single points without a core hole and with each, in VASP, from a semilocal warm-up, 3 runs (216 to 217 atoms): 3,869 to 15,757 s each on 16 vCPUs (AMD EPYC, Intel Xeon).", "HSE06 single point without a core hole, in VASP, from a semilocal warm-up, 3 runs (216 to 217 atoms): 14,538 to 17,369 s each on 16 vCPUs (Intel Xeon).", "HSE06 single point with a core hole, in VASP, from a semilocal warm-up, 5 runs (216 to 217 atoms): 15,067 to 18,419 s each on 16 vCPUs (AMD EPYC, Intel Xeon).", "PBEsol single points without a core hole and with each, in VASP, from a semilocal warm-up, 3 runs (216 to 217 atoms): 2,882 to 6,429 s each on 16 vCPUs (AMD EPYC, Intel Xeon).", "PBEsol single point without a core hole, in VASP, from a semilocal warm-up (216 atoms): 2,911 s on 16 vCPUs (AMD EPYC)."]}